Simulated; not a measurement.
{"formula": "Rh2O3", "space_group": "Pbcn", "property": "surface energy and band edges", "of": {"face": "(0 0 1)", "terminations": ["O, with Rh at 0.44 Å beneath it as cut", "O, with O at 0.74 Å and Rh at 1.18 Å beneath it as cut"]}, "method": {"name": "r²SCAN on a slab", "program": "dft"}, "notes": ["The cut breaks 21.2 Rh–O (1.99 to 2.11 Å) bonds per nm², for the two new faces together.", "The slab's two sides differ, so its energy and stress are their means, and any pair of numbers is in the order of the terminations.", "The slab is bare and stoichiometric. A learned potential (PET-OMat) chose its cut.", "The remaining notes are on the crystal's structure and ground state.", "The measured crystal that matches it was made under high pressure, and may be only metastable at normal pressure."], "caution": "Some of these results are doubtful; see the notes after them.", "structure": {"cell": {"a": 7.265, "b": 5.183, "c": 5.389}, "sites": [["Rh", "8d", 0.1063, 0.2497, 0.0308], ["O", "4c", 0, 0.5511, 0.25], ["O", "8d", 0.1512, 0.1062, 0.3872]], "relaxed_in": "r²SCAN", "starting_structure": "a measured one from the Crystallography Open Database", "slab": {"atoms": 60, "thickness_A": 16.2, "surface_cell": {"a": 5.18, "b": 7.27, "gamma": 90.0}}}, "values": {"mean_surface_energy_J_per_m2": null, "ionisation_energy_eV": null, "electron_affinity_eV": null}, "ground_state": {"method": "r²SCAN", "program": "dft", "energy_above_hull_meV_per_atom": 0, "magnetic_order": "none"}, "notes_on_the_results": {"notes": ["As cut, the slab has an electric field inside, from a polar cut or from charge that passes between its sides, and it wasn't relaxed. Another termination of this face needn't have one. Such a field tilts a slab's levels, and makes its energy depend on its thickness. So its figures are unreliable, and none is given as a value.", "The remaining notes are on the crystal's structure and ground state.", "In our tests on compounds of Rh, Ir, Pd, Pt or Au with oxygen or a halogen, so narrow a gap in r²SCAN was typically 45 to 65% narrower than HSE06's, which may itself be too wide."], "on_the_method": {"known_error": "None applies, since it gives no value."}}, "run_times": {"this_property": ["The learned potential PET-OMat, first guess at the structure, which DFT may not use (20 atoms): 8 s on 4 vCPUs (Intel Xeon).", "The learned potential PET-OMat, screening and relaxations of candidate slabs, 3 runs (at most 128 atoms): from 85 s (1 face) to 5.1 min (12 faces) on 16 vCPUs (AMD EPYC), summing to 8.1 min.", "r²SCAN relaxation in a fixed cell, 8 runs (cell with vacuum): from 22 s (40 atoms, 20 k-points, 6 steps) to 74 s (60 atoms, 35 k-points, 5 steps) on 16 vCPUs (AMD EPYC), summing to 5.6 min.", "r²SCAN single point, 10 runs: from 20 s (20 atoms, 1,144 k-points) to 2.9 min (60 atoms, 88 k-points, cell with vacuum) on 16 vCPUs (AMD EPYC), summing to 11 min.", "r²SCAN single point, 5 runs: from 17 s to 43 s (both of those: 40 atoms, 12 k-points, cell with vacuum) on 4 vCPUs (AMD EPYC), summing to 2.1 min.", "r²SCAN single point with band energies, 2 runs (60 atoms, cell with vacuum): 65 s (36 k-points, bands at 28 k-points) and 2.9 min (88 k-points, bands at 29 k-points) on 16 vCPUs (AMD EPYC).", "r²SCAN single point with band energies, 2 runs (20 atoms, bands at 1 k-point): 11 s (90 k-points) and 15 s (96 k-points) on 4 vCPUs (AMD EPYC).", "HSE06 single point with band energies (20 atoms, 90 k-points, bands at 4 k-points): 80 s on 16 vCPUs (Intel Xeon).", "HSE06 single point, 3 runs (40 atoms, 12 k-points, cell with vacuum): 85 s to 2.8 min each on 16 vCPUs (AMD EPYC), summing to 5.7 min.", "Together these used 9.6 vCPU-hours.", "These runs were for 4 cuts of its faces together."]}}